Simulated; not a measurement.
{"formula": "Pr3SbO7", "space_group": "Cmcm", "property": "phonon spectrum", "method": {"name": "harmonic phonons by finite displacements in r²SCAN", "program": "Our DFT code for the forces and phonopy 4.13 for the interpolation, with our own scripts for the force constants and sums", "known_error": "In our tests of r²SCAN, 11 of 136 crystals with a measured structure had an imaginary mode, and in 7 crystals whose lowest mode was at 20i to 73i cm⁻¹, VASP's lay within 9 cm⁻¹ of it."}, "notes": ["The force constants are from frozen waves at 6 distinct wavevectors, on a superlattice that is at least 13 Å across.", "The LO–TO splitting is from Born charges and ε∞ found by perturbation theory in our DFT code with r²SCAN.", "The zone's boundary is listed only where a wave doubles the cell.", "The dispersion's lines are in the reciprocal axes of the conventional cell, and run from Γ up to the wave that doubles the primitive cell. A point with * is interpolated, which is least sure for the lowest branches, and can make a real mode imaginary. At ζ = 0 the longitudinal modes have their shift for that direction.", "A negative frequency is an imaginary one.", "Wavevectors q are in the reciprocal axes of the conventional cell.", "Our tests of these vibrations against measurement had no crystal with a partly filled 4f shell in the core.", "The values leave out spin–orbit coupling.", "The remaining notes are on the crystal's structure and ground state.", "Pr is calculated as trivalent, with its 4f electrons held in the core, so their moment and levels are left out. Its PAW file is pslibrary's, regenerated with an added f projector that was set by agreement with VASP.", "Pr's filled 4f level can really lie above the anions' bands, and narrow the gap greatly.", "The gap in r²SCAN is usually too narrow, unless a real 4f level lies inside it.", "The ground state's values with spin–orbit coupling are our DFT code's without it, plus the changes that VASP finds in r²SCAN, since our DFT code can't add it with our PAW files that hold 4f electrons in the core."], "caution": "Some of these results are doubtful; see the notes after them.", "values": {"has_imaginary_modes": true, "most_imaginary_frequency_cm-1": -37, "most_imaginary_at": "q = (1, 0, 0)", "highest_frequency_cm-1": 741, "optical_frequencies_at_gamma_cm-1": [-25, -22, 82, 92, 94, 106, 107, 115, 122, 128, 132, 135, 136, 140, 151, 171, 172, 174, 175, 192, 195, 211, 241, 254, 254, 256, 261, 288, 290, 296, 318, 333, 335, 336, 337, 347, 356, 360, 371, 372, 374, 382, 382, 399, 416, 441, 446, 450, 459, 485, 505, 514, 528, 549, 570, 572, 575, 592, 602, 621, 667, 676, 741], "frequencies_at_zone_boundary_cm-1": {"q = (1, 0, 0)": [-37, 12, 55, 86, 87, 89, 92, 94, 97, 99, 109, 114, 120, 128, 143, 149, 150, 151, 152, 167, 171, 172, 187, 203, 232, 232, 255, 256, 273, 274, 280, 292, 306, 313, 319, 319, 335, 348, 350, 368, 369, 373, 388, 392, 394, 400, 400, 407, 434, 455, 461, 463, 463, 505, 531, 534, 544, 545, 550, 595, 602, 657, 666, 677, 680, 738], "q = (1, 0, 1/2)": [-22, -22, 75, 75, 94, 94, 100, 100, 104, 104, 112, 112, 124, 124, 141, 141, 147, 147, 163, 163, 190, 190, 204, 204, 211, 211, 242, 242, 268, 268, 294, 294, 310, 310, 317, 317, 348, 348, 349, 349, 387, 387, 389, 389, 400, 400, 405, 405, 424, 424, 463, 463, 503, 503, 524, 524, 533, 533, 596, 596, 632, 632, 632, 632, 731, 731], "q = (0, 0, 1/2)": [-20, -20, 66, 66, 78, 78, 96, 96, 111, 111, 119, 119, 129, 129, 141, 141, 150, 150, 160, 160, 171, 171, 208, 208, 208, 208, 248, 248, 274, 274, 302, 302, 312, 312, 333, 333, 347, 347, 363, 363, 365, 365, 381, 381, 392, 392, 400, 400, 450, 450, 493, 493, 501, 501, 511, 511, 569, 569, 600, 600, 603, 603, 613, 613, 735, 735], "q = (1/2, 1/2, 0)": [-18, 39, 44, 50, 70, 73, 78, 104, 109, 109, 120, 121, 128, 131, 132, 136, 149, 152, 155, 163, 180, 188, 197, 208, 216, 234, 250, 263, 268, 271, 281, 295, 305, 308, 322, 325, 338, 352, 356, 361, 368, 372, 379, 384, 385, 402, 409, 411, 423, 455, 460, 480, 490, 519, 524, 524, 535, 560, 574, 599, 602, 616, 670, 675, 678, 739], "q = (1/2, 1/2, 1/2)": [29, 29, 48, 48, 94, 94, 99, 99, 106, 106, 112, 112, 126, 126, 145, 145, 154, 154, 173, 173, 187, 187, 195, 195, 208, 208, 252, 252, 274, 274, 294, 294, 305, 305, 317, 317, 346, 346, 368, 368, 381, 381, 383, 383, 393, 393, 400, 400, 425, 425, 486, 486, 500, 500, 516, 516, 559, 559, 599, 599, 603, 603, 639, 639, 730, 730]}, "dispersion_cm-1": {"(ζ, 0, 0)": {"ζ = 0": [-25, -22, 0, 0, 0, 82, 93, 94, 106, 107, 115, 122, 128, 132, 135, 136, 140, 151, 171, 174, 175, 192, 195, 202, 214, 241, 254, 254, 257, 261, 288, 290, 318, 333, 335, 336, 337, 339, 347, 360, 362, 372, 374, 382, 382, 399, 416, 441, 446, 450, 459, 466, 485, 505, 526, 528, 549, 570, 572, 575, 603, 621, 667, 673, 676, 741], "ζ = 1/2*": [-30, -16, 52, 55, 84, 87, 89, 93, 97, 107, 111, 119, 119, 125, 127, 137, 147, 154, 157, 164, 169, 192, 197, 209, 221, 237, 254, 256, 268, 273, 283, 291, 304, 318, 329, 331, 342, 342, 349, 365, 365, 373, 376, 380, 389, 405, 415, 416, 442, 447, 456, 465, 482, 512, 524, 531, 537, 554, 570, 589, 592, 646, 668, 674, 678, 740], "ζ = 1": [-37, 12, 55, 86, 87, 89, 92, 94, 97, 99, 109, 114, 120, 128, 143, 149, 150, 151, 152, 167, 171, 172, 187, 203, 232, 232, 255, 256, 273, 274, 280, 292, 306, 313, 319, 319, 335, 348, 350, 368, 369, 373, 388, 392, 394, 400, 400, 407, 434, 455, 461, 463, 463, 505, 531, 534, 544, 545, 550, 595, 602, 657, 666, 677, 680, 738]}, "(0, ζ, 0)": {"ζ = 0": [-22, 0, 0, 0, 62, 82, 92, 94, 106, 107, 115, 122, 132, 135, 136, 138, 151, 171, 171, 174, 175, 183, 192, 196, 211, 241, 254, 256, 257, 261, 288, 296, 301, 318, 333, 335, 336, 337, 347, 356, 360, 371, 372, 374, 382, 399, 416, 440, 444, 446, 459, 485, 495, 514, 527, 528, 549, 570, 572, 575, 592, 621, 667, 670, 676, 741], "ζ = 1/2*": [-15, 25, 43, 60, 62, 70, 97, 101, 104, 104, 115, 118, 124, 128, 133, 144, 158, 159, 159, 171, 171, 174, 200, 207, 215, 235, 252, 264, 266, 267, 269, 305, 309, 310, 317, 330, 332, 355, 359, 363, 367, 372, 373, 380, 384, 407, 409, 416, 426, 457, 460, 472, 493, 505, 526, 536, 544, 550, 571, 590, 595, 646, 663, 671, 678, 739], "ζ = 1": [-37, 12, 55, 86, 87, 89, 92, 94, 97, 99, 109, 114, 120, 128, 143, 149, 150, 151, 152, 167, 171, 172, 187, 203, 232, 232, 255, 256, 273, 274, 280, 292, 306, 313, 319, 319, 335, 348, 350, 368, 369, 373, 388, 392, 394, 400, 400, 407, 434, 455, 461, 463, 463, 505, 531, 534, 544, 545, 550, 595, 602, 657, 666, 677, 680, 738]}, "(0, 0, ζ)": {"ζ = 0": [-25, -17, 0, 0, 0, 82, 92, 94, 106, 107, 115, 122, 128, 133, 135, 136, 140, 157, 171, 171, 174, 175, 192, 195, 211, 241, 254, 254, 261, 288, 290, 296, 310, 327, 333, 335, 336, 337, 347, 356, 371, 372, 374, 382, 382, 399, 416, 441, 446, 450, 459, 485, 505, 512, 514, 528, 549, 570, 572, 592, 597, 603, 621, 667, 711, 741], "ζ = 1/4*": [-22, -18, 35, 41, 64, 90, 90, 92, 106, 110, 114, 123, 128, 132, 137, 138, 140, 162, 164, 171, 173, 174, 186, 200, 210, 236, 241, 264, 273, 274, 285, 298, 323, 326, 333, 334, 338, 341, 344, 357, 368, 373, 376, 385, 386, 397, 411, 412, 447, 456, 478, 487, 504, 506, 510, 522, 559, 570, 584, 594, 598, 602, 616, 648, 722, 740], "ζ = 1/2": [-20, -20, 66, 66, 78, 78, 96, 96, 111, 111, 119, 119, 129, 129, 141, 141, 150, 150, 160, 160, 171, 171, 208, 208, 208, 208, 248, 248, 274, 274, 302, 302, 312, 312, 333, 333, 347, 347, 363, 363, 365, 365, 381, 381, 392, 392, 400, 400, 450, 450, 493, 493, 501, 501, 511, 511, 569, 569, 600, 600, 603, 603, 613, 613, 735, 735]}}, "density_of_states": {"bin_width_cm-1": 40, "percent_of_modes": [2, 5, 10, 10, 7, 5, 6, 7, 7, 10, 6, 3, 5, 5, 4, 4, 2, 1, 2], "percent_imaginary": 0.8}, "mean_frequency_cm-1": null, "zero_point_energy_meV_per_atom": null, "vibrational_entropy_J_per_K_mol_atoms": null, "isochoric_heat_capacity_J_per_K_mol_atoms": null}, "structure": {"cell": {"a": 11.05, "b": 7.595, "c": 7.716}, "sites": [["Pr", "4a", 0, 0, 0], ["Pr", "8g", 0.226, 0.2959, 0.25], ["Sb", "4b", 0, 0.5, 0], ["O", "4c", 0, 0.4221, 0.25], ["O", "8g", 0.1314, 0.0219, 0.25], ["O", "16h", 0.125, 0.3158, 0.5346]], "relaxed_in": "r²SCAN", "starting_structure": "a calculated one from the Materials Project"}, "ground_state": {"method": "r²SCAN", "program": "our DFT code", "energy_above_hull_meV_per_atom": 0, "magnetic_order_without_4f_moments": "none"}, "notes_on_the_results": {"notes": ["There are imaginary modes at 5 of the 6 wavevectors that were calculated. The lowest calculated mode is 37i cm⁻¹ at the zone-boundary point q = (1, 0, 0). It has 90% of its kinetic energy on Pr, and moves the atoms mostly along b. Pr moves furthest. So the crystal would distort at 0 K, unless zero-point motion prevents it. Heat can make such a structure stable, which harmonic phonons can't show.", "The optical frequencies at Γ are without the shift of the longitudinal modes, which takes none above the highest.", "The sums over the modes don't count as values, since they need every mode to be real. With every imaginary mode, which is 0.8% of all, taken as a real one of the same size, the sums over the zone give a mean frequency of 316 cm⁻¹, a zero-point energy of 58.8 meV per atom, and at 298 K an entropy of 23.2 and a heat capacity of 20.0 J/(K·mol of atoms)."]}, "run_times": {"this_property": ["Our DFT code, r²SCAN single point (22 atoms, 48 k-points): 22 s on 4 vCPUs (AMD EPYC).", "Our DFT code, r²SCAN single point, 90 runs: from 9 s (22 atoms, 48 k-points) to 33 s (44 atoms, 24 k-points) on 16 vCPUs, summing to 32 min.", "Our DFT code, r²SCAN DFPT permittivity and Born charges with their ground state (22 atoms, 36 k-points, 192-point k-mesh for the field's response in a reduced basis): 4.2 min on 16 vCPUs (AMD EPYC).", "phonopy, phonon spectrum and thermal properties from given force constants (22 atoms): 5 s on 4 vCPUs (AMD EPYC).", "phonopy, phonon density of states from given force constants (22 atoms): 3 s on 4 vCPUs (AMD EPYC).", "phonopy, phonon dispersion from given force constants (22 atoms): 2 s on 4 vCPUs (AMD EPYC).", "Together these used 9.6 vCPU-hours."]}}